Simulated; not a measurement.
{"film": "amorphous In–Ga–Zn oxide (In:Ga:Zn = 1:4:1)", "defect": "one added H", "method": "Plane-wave PAW DFT in VASP 6.6.1, with the potentials In_d, Ga_d_GW, Zn, O and H, at 450 eV, in a periodic amorphous cell of about 72 metal atoms, made self-consistent at the one k-point (¼, ¼, ¼). Each run begins with a rough one in PBEsol, which in a charged cell gives a BRMIX warning, as it starts from neutral atoms. Every run is a single point at a structure that r²SCAN relaxed in our DFT code, in a cell that a learned potential had quenched. A defect's structure is a minimum from a search about one site. It needn't be the lowest there, nor its charge the stable one. The cell has one defect for about 100 O, and a uniform background cancels any charge. Its O are matched to the perfect film's by the least movement, which also names any vacant site, and a distance from the defect is from the nearest of that site and its H. r²SCAN and LAK are meta-GGAs, and HSE06 is a screened hybrid. A quadrupole coupling, as NMR sees it, is C_Q = eQV_zz/h, where V_zz is the largest principal value in size of the electric field gradient at the nucleus, with the atoms at rest and no spin. η is that tensor's asymmetry, from 0 to 1, and near 1 the sign of C_Q means little. Q is 2.85783 for ²H, −25.58 for ¹⁷O, 772 for ¹¹⁵In, 107 for ⁷¹Ga and 122 for ⁶⁷Zn, in mb (Pyykkö, Mol. Phys. 116, 1328, 2018), the last good to 8%. The cores are frozen, so their polarisation is left out. The atoms described are any H, any hydroxyl's O, the nearest metal to any H on metal and, where electrons are trapped, the nearby metal or pair of metals whose spheres gain most s electrons in r²SCAN. Beside an H, those must also match the metals that hold the electrons in our DFT code. If that leaves no O or no metal, the most changed one is added, which is that within 4 Å whose 1s level the defect moves most, up or down. In, Ga and Zn count as bonded to O within 2.65, 2.35 and 2.5 Å, and to H within 2.45, 2.2 and 2.25, and H to O within 1.3.", "film's_making": "The film is modelled by 8 cubic, periodic and stoichiometric cells of 174 atoms, with no surface and no hydrogen of their own. A learned potential cooled each from a melt, at 10 K/ps from 1,900 to 700 K, at no pressure. r²SCAN relaxed the cells to zero pressure, though a cube keeps a shear stress of about 1 GPa, and aged them: it put a vacancy (neutral, and +2) or a proton at each O, or a hydride beside each metal atom, relaxed, undid that and relaxed again, and kept any form that was over 0.04 eV lower with no O–O or metal–metal bond. A wider search can still find lower ones. A sputtered or ALD film isn't made so, and its structure may differ.", "known_errors": "Against PySCF's r²SCAN with all electrons in 11 small molecules, the gradients at In, Ga and Zn were on average 10 to 12% too small with the usual potentials, and 2 to 4% with semicore ones, which free the next s and p shells. With either they were about 4% too small at O, and 3% too large at H. In four cells of amorphous InGaZnO₄, semicore potentials raised In's by 10%, Ga's by 9% and Zn's by 4%. No value here is corrected for that. In five defects' cells with the usual potentials, a cutoff of 600 eV or four k-points moved an element's in r²SCAN by under 1% on average. No larger cell was tried, and no second code has repeated a film.", "lab_check": "Against seven measured couplings of Zn, Ga and O in crystalline oxides and hydroxides, r²SCAN's median miss was 20%, which misses our bar of 15%, LAK's 20% and HSE06's 18%. r²SCAN's were 20 to 26% too small at three Ga, 43% at the one Zn, and up to 17% too large at three O. With semicore potentials, which we tried afterwards, its median miss was 18%. We found none at In or H, or in a film.", "series": "Quadrupole couplings: added H atoms in amorphous In–Ga–Zn oxide (In:Ga:Zn = 1:4:1)", "cell": {"name": "cell 5, site 85", "atoms_with_no_defect": "In12 Ga48 Zn12 O102", "side_Å": 12.86, "film's_density_g/cm³": 5.53}, "charge": "−1", "hydrogen_is": "H on metal", "atoms_within_4_Å_of_the_defect_or_described_below,_by_their_numbers_in_this_cell,_xyz_in_Å": "H 174: 0.00 0.00 0.00; Ga 52: -1.59 -0.81 -0.23; In 4: 1.29 -1.28 -0.62; O 169: -0.55 -2.27 -0.74; O 149: -1.98 -0.15 1.53; O 158: -1.82 0.47 -1.76; O 88: -0.77 2.49 0.47; O 118: 2.03 1.76 -0.01; Ga 43: -1.20 2.12 -1.30; O 77: 1.47 -0.15 -2.35; Ga 39: -1.78 1.66 1.74; O 83: 2.47 -1.55 1.08; O 85: 0.62 0.00 3.07; Zn 63: 2.06 1.57 -1.90; O 73: 0.38 2.66 -2.01; In 2: -1.08 -1.42 3.11; O 139: -3.20 -1.71 -0.49; Ga 18: 2.38 -0.53 2.78; In 8: 1.00 3.63 0.23; Ga 21: -0.76 -3.74 0.39; O 167: -1.78 -2.97 1.72", "about_this_form": ["This form came from a search for H on metal, which usually isn't the lowest at this charge: in r²SCAN a hydroxyl beside a metal–metal bond is often lower."], "nuclei": [{"nucleus": "²H of atom 174", "is": "an H on metal", "neighbours_(and_how_many_O_each_metal_has)": "Ga at 1.80 Å (4 O), In at 1.92 Å (4 O); nearest O at 2.46 and 2.50 Å", "C_Q_MHz": {"r²SCAN": 0.033, "LAK": 0.035, "HSE06": 0.035}, "η": {"r²SCAN": 0.92, "LAK": 0.89, "HSE06": 0.91}}, {"nucleus": "¹⁷O of atom 169", "is": "the most changed O within 4 Å", "neighbours_(and_how_many_O_each_metal_has)": "Ga at 1.86 Å (4 O), Ga at 1.87 Å (4 O), In at 2.10 Å (4 O)", "from_the_defect_Å": 2.46, "in_the_perfect_film": "Ga at 1.81 Å (4 O), Ga at 1.90 Å (4 O), In at 2.09 Å (5 O)", "moved_from_there_Å": 0.59, "in_the_perfect_film_in_r²SCAN": {"C_Q_MHz": 5.17, "η": 0.12}, "C_Q_MHz": {"r²SCAN": 3.19, "LAK": 2.88, "HSE06": 3.34}, "η": {"r²SCAN": 0.37, "LAK": 0.42, "HSE06": 0.34}}, {"nucleus": "⁷¹Ga of atom 52", "is": "the nearest metal to an H on metal", "neighbours": "O at 1.87, 1.87, 1.91 and 2.01 Å; H at 1.80 Å; nearest metal In at 2.95 Å", "from_the_defect_Å": 1.8, "in_the_perfect_film": "O at 1.81, 1.81, 1.84 and 1.94 Å; nearest metal Ga at 3.04 Å", "moved_from_there_Å": 0.21, "in_the_perfect_film_in_r²SCAN": {"C_Q_MHz": 17.5, "η": 0.3}, "C_Q_MHz": {"r²SCAN": 20.9, "LAK": 21.2, "HSE06": 21.4}, "η": {"r²SCAN": 0.1, "LAK": 0.12, "HSE06": 0.08}}], "other_atoms_within_4_Å": {"columns": "the atom (and its neighbours), its distance from the defect in Å, C_Q in MHz in the perfect film in r²SCAN, the same here in r²SCAN, LAK and HSE06, and η here in r²SCAN", "rows": ["In 4 (4 O and 1 H, was 5 O) 1.92 -201 157 156 165 0.43", "O 149 (InGa2) 2.50 5.43 5.39 5.06 5.59 0.08", "O 158 (Ga3) 2.58 6.71 6.26 5.82 6.48 0.27", "O 88 (InGa2) 2.65 5.72 6.02 5.67 6.22 0.12", "O 118 (InGaZn) 2.69 -3.72 2.70 2.48 2.85 0.18", "Ga 43 (4 O) 2.76 14.6 13.3 13.4 13.6 0.82", "O 77 (InGaZn) 2.78 3.75 5.00 4.60 5.23 0.63", "Ga 39 (4 O) 2.99 11.3 14.9 15.0 15.6 0.15", "O 83 (In2Ga2, was InGa2) 3.11 3.23 3.11 2.90 3.25 0.64", "O 85 (InGa2) 3.13 5.63 5.79 5.44 5.98 0.31", "Zn 63 (4 O) 3.21 -13.2 20.1 20.3 20.1 0.52", "O 73 (InGa2Zn) 3.36 -2.56 -3.47 -3.27 -3.63 0.85", "In 2 (6 O) 3.58 162 178 177 188 0.17", "O 139 (InGa2) 3.67 5.15 5.43 5.08 5.62 0.13", "Ga 18 (5 O) 3.70 -5.2 -6.5 -6.6 -7.0 0.41", "In 8 (6 O, was 5 O) 3.77 390 426 422 446 0.39", "Ga 21 (4 O) 3.84 16.9 -11.4 -11.6 -12.0 0.56", "O 167 (InGa2) 3.86 6.22 6.38 6.08 6.53 0.20"]}, "run_times": ["r²SCAN ground state, with core levels and field gradients, in VASP, 2 runs (174 to 175 atoms): 490 to 650 s each on 16 vCPUs (Intel Xeon).", "LAK ground state, with core levels and field gradients, in VASP (175 atoms): 722 s on 16 vCPUs (Intel Xeon).", "HSE06 ground state, with core levels and field gradients, in VASP (175 atoms): 3,556 s on 16 vCPUs (AMD EPYC)."]}